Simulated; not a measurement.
{"formula": "TeO3", "space_group": "C2/m", "property": "quasiparticle band gap", "method": {"name": "G₀W₀ from r²SCAN, without phonons or spin–orbit coupling, but for the values that name the coupling", "program": "dft", "known_error": "In our tests on 25 oxides such as SnO₂, CaO and LaAlO₃, G₀W₀ from r²SCAN missed 12 measured band gaps by 0.4 eV on average, either way, and lay 0.3 above 13 edges of absorption."}, "notes": ["For the gap with spin–orbit coupling, each band edge is moved as the coupling moves it in r²SCAN.", "Excitons absorb light below this gap: by some tens of meV in a covalent semiconductor, by up to several tenths of an eV in an oxide, and by 1 to 4 eV where molecular ions or separate groups, such as NO₂⁻ or VO₄³⁻, hold them.", "The DFT code gives the quasiparticle levels, and our own scripts extrapolate them in plane waves and k-points and interpolate them onto a denser mesh of k-points.", "Coordinates of k are in the reciprocal axes of the conventional cell."], "caution": "The crystal's structure or ground state is in some doubt; see the notes after the results.", "values": {"band_gap_eV": 4.77, "gap_type": "indirect", "valence_top_at": "near k = (0.31, 1, −0.34)", "conduction_bottom_at": "Γ", "least_direct_gap_eV": 4.95, "least_direct_gap_at": "Γ", "numerical_error_eV": 0.07, "quasiparticle_weight_at_valence_top": 0.77, "quasiparticle_weight_at_conduction_bottom": 0.82, "gap_between_the_same_states_in_r²SCAN_eV": 2.85, "gap_between_the_same_states_with_bare_exchange_eV": 12.0, "band_gap_with_spin_orbit_eV": 4.77, "least_direct_gap_with_spin_orbit_eV": 4.95}, "measured": ["Measured on TeO3 (VF3-type rhombohedral (phase I, beta-TeO3), R-3c): band gap 3.25 eV (powder).", "Measured on TeO3 (R-3c): band gap 3.1 eV (reanalysis of a published diffuse reflectance spectrum)."], "structure": {"cell": {"a": 5.166, "b": 8.939, "c": 4.975, "beta": 109.62}, "sites": [["Te", "4g", 0, 0.1664, 0], ["O", "4i", 0.1961, 0, 0.2314], ["O", "8j", 0.2375, 0.1885, 0.7707]], "relaxed_in": "r²SCAN+rVV10", "starting_structure": "a calculated one from the Alexandria database"}, "ground_state": {"method": "r²SCAN+rVV10", "program": "dft", "energy_above_hull_meV_per_atom": 72, "band_gap_eV": 2.83, "band_gap_with_spin_orbit_eV": 2.83, "magnetic_order": "none"}, "notes_on_the_results": {"notes": ["G₀W₀ starts from r²SCAN without rVV10, whose gap on this structure is 2.85 eV.", "On 80 k-points, with the screening and the empty bands cut off at 100 eV, G₀W₀'s gap is an unconverged 4.60 eV. Extrapolating the mesh, from 48 and 80 points, changes that by −0.03 eV. Extrapolating the basis, by runs with harder PAW files and cutoffs of up to 260 eV on a coarser mesh, and by a remainder that is fitted to higher cutoffs in small cells, changes it by +0.20 eV. An edge lies between the mesh's points, where the correction is interpolated. The numerical error is about ±0.07 eV, mostly from the basis.", "Spin–orbit coupling changes r²SCAN's gap by under 0.02 eV.", "The remaining notes are on the crystal's structure and ground state.", "The crystal lies 72 meV per atom above another structure of this formula, a measured one (COD 7035629) in space group R-3c, whose strongest bonds, judged by their lengths, form a three-dimensional network."]}, "run_times": {"this_property": ["G₀W₀@r²SCAN quasiparticle energies with their ground state, 5 runs (8 atoms): from 11 s (2×2×2 k-mesh, 280 bands, 100 eV screening cutoff) to 65 s (2×2×2 k-mesh, 1,064 bands, 260 eV screening cutoff) on 4 vCPUs (AMD EPYC), summing to 2.3 min.", "G₀W₀@r²SCAN quasiparticle energies with their ground state (8 atoms, 80 k-points, 280 bands, 100 eV screening cutoff): 15 s on 16 vCPUs (AMD EPYC).", "r²SCAN+rVV10 single point with band energies, 2 runs (8 atoms, 100 k-points): 6 s (bands at 2 k-points) and 7 s (bands at 35 k-points) on 4 vCPUs (AMD EPYC).", "r²SCAN single point, 2 runs (8 atoms): 7 s (100 k-points) and 12 s (392 k-points) on 4 vCPUs (AMD EPYC).", "r²SCAN single point with band energies, 3 runs (8 atoms, 100 k-points): from 5 s (bands at 15 k-points) to 10 s (bands at 187 k-points) on 4 vCPUs (AMD EPYC), summing to 20 s.", "r²SCAN+SOC single point with band energies (8 atoms, 100 k-points, with a search for the band edges over many further k-points): 8 s on 16 vCPUs (AMD EPYC).", "r²SCAN single point with band energies (8 atoms, 100 k-points, bands at 2 k-points): 7 s on 4 vCPUs (AMD EPYC).", "Together these used 19 vCPU-minutes."]}}